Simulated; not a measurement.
{"formula": "Zr2ON2", "space_group": "P1", "property": "Bader charges", "method": {"name": "r²SCAN, with Bader's analysis of the density", "program": "our DFT code", "known_error": "In our tests on over 100 crystals, our DFT code's and VASP's mean charges of an element differed by 0.01 e in the median, and by about 0.3 e at most, in perchlorates, where our DFT code's match a calculation with all the electrons."}, "notes": ["Sites are numbered by element in the order of the structure's list, and are given only where an element's atoms differ by 0.05 e or more.", "A Bader charge is not an oxidation state: in a salt it's usually smaller, and in an alloy it also counts how the atoms share the space.", "Our own script averages the atoms' charges, and gives any maximum of the density on a bond between two like atoms of a non-metal or metalloid to those atoms.", "The remaining notes are on the crystal's structure and ground state.", "The gap in r²SCAN is typically 20 to 30% too narrow, by our tests."], "values": {"mean_charges_e": {"Zr": 2.46, "O": -1.41, "N": -1.76}, "charges_of_unlike_sites_e": {"Zr1": 2.5, "Zr2": 2.44, "Zr3": 2.45, "Zr4": 2.45, "Zr5": 2.44, "Zr6": 2.5, "Zr7": 2.45, "Zr8": 2.42, "Zr9": 2.46, "Zr10": 2.43, "Zr11": 2.45, "Zr12": 2.48, "Zr13": 2.44, "Zr14": 2.52, "Zr15": 2.42, "Zr16": 2.51}, "mean_basin_volumes_Å3": {"Zr": 10.9, "O": 13.5, "N": 15.0}}, "structure": {"cell": {"a": 8.762, "b": 8.778, "c": 8.803, "alpha": 109.57, "beta": 109.33, "gamma": 109.35}, "sites": [["Zr", "1a", 0, 0, 0], ["Zr", "1a", 0.0008, 0.4909, 0.4975], ["Zr", "1a", 0.0343, 0.7042, 0.246], ["Zr", "1a", 0.2158, 0.1814, 0.4654], ["Zr", "1a", 0.2426, 0.4533, 0.2082], ["Zr", "1a", 0.2614, 0.9633, 0.7174], ["Zr", "1a", 0.2931, 0.7507, 0.9748], ["Zr", "1a", 0.4719, 0.2232, 0.1897], ["Zr", "1a", 0.4891, 0.9302, 0.429], ["Zr", "1a", 0.5029, 0.4303, 0.9378], ["Zr", "1a", 0.5298, 0.7067, 0.7553], ["Zr", "1a", 0.7147, 0.6716, 0.4691], ["Zr", "1a", 0.7391, 0.4628, 0.715], ["Zr", "1a", 0.7434, 0.967, 0.2202], ["Zr", "1a", 0.7817, 0.2553, 0.9661], ["Zr", "1a", 0.9566, 0.2133, 0.684], ["O", "1a", 0.024, 0.495, 0.7665], ["O", "1a", 0.2011, 0.9498, 0.942], ["O", "1a", 0.2127, 0.1983, 0.7309], ["O", "1a", 0.4807, 0.708, 0.4915], ["O", "1a", 0.7447, 0.0012, 0.9894], ["O", "1a", 0.7614, 0.9263, 0.4537], ["O", "1a", 0.9709, 0.9159, 0.2025], ["O", "1a", 0.9745, 0.7437, 0.4821], ["N", "1a", 0.0096, 0.4548, 0.2529], ["N", "1a", 0.0227, 0.2201, 0.943], ["N", "1a", 0.2338, 0.6873, 0.1685], ["N", "1a", 0.2579, 0.2303, 0.2595], ["N", "1a", 0.2801, 0.7243, 0.7032], ["N", "1a", 0.2886, 0.9731, 0.4889], ["N", "1a", 0.4728, 0.4293, 0.6722], ["N", "1a", 0.4909, 0.4796, 0.1886], ["N", "1a", 0.5141, 0.6964, 0.9923], ["N", "1a", 0.518, 0.184, 0.9517], ["N", "1a", 0.5219, 0.0071, 0.2296], ["N", "1a", 0.7066, 0.1903, 0.6814], ["N", "1a", 0.7216, 0.4217, 0.4476], ["N", "1a", 0.7815, 0.5101, 0.9895], ["N", "1a", 0.7928, 0.7381, 0.7522], ["N", "1a", 0.9874, 0.2324, 0.4492]], "relaxed_in": "r²SCAN", "starting_structure": "a calculated one from the Materials Project"}, "ground_state": {"method": "r²SCAN", "program": "our DFT code", "energy_above_hull_meV_per_atom": 0, "magnetic_order": "none"}, "run_times": {"this_property": ["Our DFT code, r²SCAN single point with Bader charges (40 atoms, 96 k-points): 56 s on 16 vCPUs (AMD EPYC)."]}}